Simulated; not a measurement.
{"molecule": "MoF2(NH2)", "what": "The cross section and rate for the ionisation of amidodifluoromolybdenum by electrons, with its polarisability, in the gas", "formula": "H2F2MoN", "ligands": {"NH2": "amido"}, "about": "Each species is calculated as one molecule in vacuum, in its lowest form found. Molecules are chosen to fill series, and some have never been made.", "series": ["The ions of MF2(NH2), in the gas", "The ions of Mo(NH2)X2, in the gas", "The ions of MoF2X, in the gas", "The ions of MoFₙ(NH2), in the gas", "The ions of MoF₃₋ₙ(NH2)ₙ, in the gas"], "method": {"structure": "The lowest form found of the neutral, a quartet, from starts that the learned potential OrbMol-v2 proposed. It was relaxed in ωB97X-D3(BJ), in PySCF.", "cross_section": "The binary-encounter-Bethe (BEB) model of Kim and Rudd (Phys. Rev. A 50, 3954), a formula with no fitted constant, on the binding and kinetic energies of Hartree–Fock orbitals from PySCF 2.15.1. Those are in def2-TZVP. The level with the largest share (95%) of the orbital that ωB97X-D3(BJ)'s ion lacks is moved to ωB97M-V's vertical ionisation energy, as is any that lies above that, and the others keep Hartree–Fock's energies, which are often too deep. The rates depend strongly on those levels, so they're rougher than the peak. It's the total over all the ions that a collision gives, but leaves out excitation followed by autoionisation. Orbitals of like energies are listed together. Atoms beyond Ne have that basis uncontracted, and SBKJC core potentials, after Huo and Kim (Chem. Phys. Lett. 319, 576). Ionisation from those cores is left out.", "on_G₀W₀'s_levels": "The same sum, on ωB97X-D3(BJ)'s orbitals in that basis, with their binding energies from PySCF's G₀W₀ (density-fitted, by analytic continuation), and with no level moved. Each estimates a band of the photoelectron spectrum, without spin–orbit coupling, though beyond about 20 eV a real band often breaks up into satellites. Levels that DFT puts deeper than 40 eV only keep DFT's energies, and are marked so. A level's make-up is Löwdin's, in the free atoms' orbitals. Each spin has levels of its own, which only roughly stand for the ion's multiplets.", "dipole_and_polarisability": "ωB97M-V without its VV10 term, in PySCF, with all electrons in x2c-TZVPPall and diffuse functions. The polarisability is the electronic part alone, from the dipole in small static fields."}, "checks_against_measurements": ["On 1 measured peak cross section of a transition metal's compound, BEB on Hartree–Fock's levels is off by 0.30 Å² (2.0%), but that is too few to judge. BEB on G₀W₀'s levels is off by 9.7%.", "The rates, and the cross sections away from the peak, aren't checked.", "On 23 measured first photoelectron bands of transition metals' compounds (mostly closed shells), G₀W₀ is off by a mean of 0.25 eV (2.6%) and at most 0.7 eV, which passes the limit of 5% that was set beforehand. Their deeper levels aren't checked.", "On 16 measured polarisabilities (of hydrides, halides, three metallocenes and OsO4), ωB97M-V is off by a mean of 0.31 Å³ (3.6%), which passes the limit of 6% that was set beforehand, as do its trends. It had no case like this one, so this counts as unchecked."], "vertical_ionisation_energy_eV": {"ωB97M-V": 8.89, "PBE0-D3(BJ)": 8.89, "r²SCAN-D4": 8.63, "B2GP-PLYP-D3(BJ)": 8.79, "CCSD(T)": 8.85}, "Hartree–Fock_orbitals_[binding_eV,kinetic_eV,electrons]": [[10.9, 45.5, 1], [11.5, 42.2, 1], [11.5, 70.0, 1, "moved to the ionisation energy"], [11.9, 61.7, 1], [12.1, 42.0, 1], [15.5, 57.0, 2], [16.3, 82.0, 3], [16.5, 78.9, 1], [17.0, 68.5, 2], [17.4, 78.9, 3], [17.8, 77.5, 3], [18.3, 35.6, 1], [18.7, 36.4, 1], [30.7, 51.2, 2], [41.0, 106.0, 4], [47.8, 51.7, 1], [50.6, 51.0, 2], [54.5, 50.3, 2], [55.8, 49.5, 1], [81.5, 33.2, 1], [85.6, 32.7, 1], [423.5, 601.9, 2], [714.2, 1013.4, 4]], "BEB_cross_section_Å²": {"10 eV": 0.0558, "12 eV": 0.23, "15 eV": 0.814, "20 eV": 2.2, "30 eV": 4.82, "50 eV": 7.31, "70 eV": 8.25, "100 eV": 8.55, "200 eV": 7.47, "500 eV": 4.76, "1000 eV": 2.98}, "its_peak": {"eV": 98, "Å²": 8.55}, "BEB_rate_coefficient_for_Maxwellian_electrons_m³_per_s": {"kT = 2 eV": {"value": 1.5e-16, "with_the_methods'_highest_and_lowest_ionisation_energies": [1.5e-16, 1.6e-16]}, "kT = 3 eV": {"value": 1.2e-15, "with_the_methods'_highest_and_lowest_ionisation_energies": [1.2e-15, 1.3e-15]}, "kT = 5 eV": {"value": 8.3e-15, "with_the_methods'_highest_and_lowest_ionisation_energies": [8.3e-15, 8.5e-15]}, "kT = 10 eV": {"value": 4.8e-14, "with_the_methods'_highest_and_lowest_ionisation_energies": [4.8e-14, 4.9e-14]}}, "on_G₀W₀'s_levels": {"G₀W₀_levels_[binding_eV,kinetic_eV,electrons,make-up]": [[8.9, 70.6, 1, "77% Mo 4d, 21% F 2p"], [9.3, 43.8, 1, "71% Mo 4d"], [9.5, 60.5, 1, "85% Mo 4d"], [10.9, 45.3, 2, "84% N 2p"], [13.9, 70.5, 2, "62% F 2p, 30% N 2p"], [14.2, 82.0, 4, "95% F 2p"], [14.7, 79.9, 1, "91% F 2p"], [15.1, 59.3, 2, "38% F 2p, 36% N 2p"], [15.3, 77.5, 3, "80% F 2p"], [15.6, 77.0, 2, "76% F 2p"], [17.3, 36.2, 2, "64% N 2p, 30% H 1s"], [26.9, 52.0, 2, "62% N 2s, 29% H 1s"], [35.2, 107.8, 4, "91% F 2s"], [44.1, 51.1, 1, "100% Mo 4p", "DFT's"], [45.8, 50.2, 2, "96% Mo 4p", "DFT's"], [47.6, 50.1, 3, "97% Mo 4p", "DFT's"], [72.5, 33.2, 1, "98% Mo 4s", "DFT's"], [74.5, 33.1, 1, "98% Mo 4s", "DFT's"], [392.4, 601.4, 2, "100% N 1s", "DFT's"], [672.8, 1012.9, 4, "100% F 1s", "DFT's"]], "BEB_cross_section_Å²": {"10 eV": 0.129, "12 eV": 0.562, "15 eV": 1.37, "20 eV": 3.44, "30 eV": 6.43, "50 eV": 9.17, "70 eV": 10.1, "100 eV": 10.3, "200 eV": 8.83, "500 eV": 5.54, "1000 eV": 3.45}, "its_peak": {"eV": 91, "Å²": 10.3}, "BEB_rate_coefficient_for_Maxwellian_electrons_m³_per_s": {"kT = 2 eV": 2.8e-16, "kT = 3 eV": 2.1e-15, "kT = 5 eV": 1.3e-14, "kT = 10 eV": 6.6e-14}, "agreement": "Its first level, at 8.87 eV, is within 1% of ωB97M-V's vertical ionisation energy without its spin–orbit shift. Its peak is 21% above that on Hartree–Fock's levels, and its rate at kT = 3 eV is 72% above theirs."}, "in_ωB97M-V": {"dipole_moment_D": 2.95, "mean_polarisability_Å³": 7.15}, "atoms_in_ωB97X-D3(BJ)_Å": "Mo 0.000 0.000 0.000; F 0.556 -1.752 -0.392; F -0.595 1.197 -1.321; N 0.051 0.594 1.820; H 0.847 1.041 2.255; H -0.712 0.504 2.477", "run_times": ["ωB97X-D3(BJ) relaxations of a neutral species, with its vibrations, and its single points in four functionals and with spin–orbit coupling, and its ions at that structure, its Hartree–Fock orbitals and its dipole in small fields, in PySCF (6 atoms): 1,007 s on 4 vCPUs (AMD EPYC).", "ωB97X-D3(BJ) single points of a neutral and its cation, with the neutral's Hartree–Fock orbitals and G0W0 levels, in PySCF (6 atoms): 43 s on 4 vCPUs (AMD EPYC)."]}